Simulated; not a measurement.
{"formula": "SrAgAlF6", "space_group": "P-31c", "property": "Bader charges", "method": {"name": "r²SCAN, with Bader's analysis of the density", "program": "our DFT code", "known_error": "In our tests on over 100 crystals, our DFT code's and VASP's mean charges of an element differed by 0.01 e in the median, and by about 0.3 e at most, in perchlorates, where our DFT code's match a calculation with all the electrons."}, "notes": ["A Bader charge is not an oxidation state: in a salt it's usually smaller, and in an alloy it also counts how the atoms share the space.", "Our own script averages the atoms' charges, and gives any maximum of the density on a bond between two like atoms of a non-metal or metalloid to those atoms.", "The remaining notes are on the crystal's structure and ground state.", "r²SCAN puts Cu's and Ag's filled d levels too high, so such a compound's gap is typically 1 to 2 eV too narrow, and can close."], "values": {"mean_charges_e": {"Ag": 0.81, "Sr": 1.75, "Al": 2.63, "F": -0.87}, "mean_basin_volumes_Å3": {"Ag": 20.7, "Sr": 17.8, "Al": 3.0, "F": 13.8}}, "structure": {"cell": {"a": 5.911, "c": 8.218}, "sites": [["Ag", "2b", 0, 0, 0], ["Sr", "2c", "1/3", "2/3", 0.25], ["Al", "2d", "2/3", "1/3", 0.25], ["F", "12i", 0.0797, 0.4113, 0.6274]], "relaxed_in": "r²SCAN", "starting_structure": "a calculated one from the Alexandria database"}, "ground_state": {"method": "r²SCAN", "program": "our DFT code", "energy_above_hull_meV_per_atom": 71, "magnetic_order": "none"}, "run_times": {"this_property": ["Our DFT code, r²SCAN single point with Bader charges (18 atoms, 245 k-points): 19 s on 4 vCPUs (Intel Xeon)."]}}